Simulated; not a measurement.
{"formula": "EuAu3(CN)6·3H2O", "space_group": "P6_3/mcm", "property": "relaxed structure and formation energy", "method": {"name": "r²SCAN+rVV10", "program": "dft", "known_error": "On molecular and organic crystals with hydrogen in our tests, none with a Hubbard U, it put 14 formation energies 0.1 eV per atom below their measured enthalpies, and made volumes 5% too small, on average. Its competing phases and elements may have used any of our builds. Put on one zero, their energies agreed within 0.13 meV per atom in nine of ten, but about one magnetic run in fifty ended in another state."}, "notes": ["The values with spin–orbit coupling rest on a further run, with no atom moved and the spins started along c. All the others leave it out.", "The hull is built from a list of measured and predicted phases of these elements, in the same method. Most of those were relaxed by a learned potential and then loosely by DFT, which in a few left the potential's cell as it was.", "In our tests the cohesive energies of 22 transition metals missed by 0.4 eV per atom on average, and a compound carries its elements' errors in proportion.", "The states at the Fermi level are averaged over about 0.1 eV.", "The formation energy leaves out zero-point energy, which matters with so much hydrogen.", "Our list of phases has no other structure of this formula, so none was compared.", "r²SCAN can make the volume of a compound of divalent Eu 5% too small. It also binds trivalent Eu too weakly, by about 0.6 eV for each Eu atom beyond its usual error, in our test against measurement."], "caution": "Some of these results are doubtful; see the notes after them.", "structure": {"cell": {"a": 6.277, "c": 19.092}, "sites": [["Eu", "2a", 0, 0, 0.25], ["Au", "6f", 0.5, 0, 0], ["C", "12k", 0.361, 0, 0.0932], ["O", "6g", 0.6173, 0, 0.25], ["N", "12k", 0.2767, 0, 0.1473], ["H", "12k", 0.4755, 0, 0.7093]], "relaxed_in": "r²SCAN+rVV10", "before_relaxation": {"source": "a measured one from the Crystallography Open Database", "space_group": "P6_3/mcm", "cell": {"a": 6.638, "c": 18.273}, "sites": [["Eu", "2a", 0, 0, 0.25], ["Au", "6f", 0.5, 0, 0], ["C", "12k", 0.3477, 0, 0.0945], ["O", "6g", 0.6332, 0, 0.25], ["N", "12k", 0.267, 0, 0.1494], ["H", "12k", 0.4384, 0, 0.705]]}}, "values": {"formation_energy_eV_per_atom": -0.353, "energy_above_hull_meV_per_atom": 274, "cohesive_energy_eV_per_atom": 4.81, "band_gap_eV": 0.0, "states_at_fermi_level_per_eV_per_atom": 0.28, "unenhanced_sommerfeld_coefficient_mJ_per_K2_per_mol_of_atoms": 0.67, "density_g_per_cm3": 4.86, "volume_Å3_per_atom": 13.03, "magnetic_order": "ferromagnetic", "kind_of_order_is_decided_in_this_method": false, "net_moment_μB_per_formula_unit": 6.26, "formation_energy_with_spin_orbit_eV_per_atom": -0.356, "band_gap_with_spin_orbit_eV": 0.0, "states_at_fermi_level_with_spin_orbit_per_eV_per_atom": 0.28, "dimensions_of_bonding": 3, "is_polar": false, "nearest_neighbours_Å": {"O–H": 0.97, "C–N": 1.16, "Au–C": 1.98, "Eu–O": 2.4}, "neighbours": {"Eu": "3 O at 2.40 Å and 6 N at 2.62 Å [EuO₃N₆ tricapped trigonal prism]", "Au": "2 C at 1.98 Å (180° apart)", "C": "1 N at 1.16 Å and 1 Au at 1.98 Å (N–C–Au 179°)", "O": "2 H at 0.97 Å (106° apart) and 1 Eu at 2.40 Å", "N": "1 C at 1.16 Å and 1 Eu at 2.62 Å", "H": "1 O at 0.97 Å, facing 1 N at 1.95 Å (O–H···N 164°)"}, "shortest_distances_of_other_pairs_Å": {"Au–Au": 3.14}, "lowest_mixture_of_other_formulas": [{"formula": "C3H6N6", "space_group": "P2_1/c", "share_of_atoms": 0.6, "formation_energy_eV_per_atom": -0.23}, {"formula": "EuCO3", "space_group": "Pnma", "share_of_atoms": 0.2, "formation_energy_eV_per_atom": -2.442, "structure_is_from": "the Materials Project"}, {"formula": "Au", "share_of_atoms": 0.12}, {"formula": "C", "share_of_atoms": 0.08}], "energy_above_that_mixture_meV_per_atom": 274}, "measured": ["Measured at 293 K: a = 6.638 Å and c = 18.273 Å (Ahern et al., Inorganic Chemistry, 2014; COD 4340107). The relaxed volume is 6.6% smaller. In the measured cell, the relaxed fractional coordinates put every atom but H within 0.11 Å of its measured place, and every H within 0.26 Å. A measured place of H is often rough, above all where it was found with X-rays, which hardly see H and put it too near the atom that it is bonded to. One Eu atom's 6 nearest N in the measured crystal lie at a mean of 2.55 Å, and in the relaxed one the same atoms lie at a mean of 2.62 Å. One C atom's nearest N in the measured crystal lies at 1.14 Å, and in the relaxed one those two lie 1.16 Å apart. Either the calculation or the measurement may be at fault, since published coordinates are often much less sure than the cell.", "Measured: volume 13.95 Å³/atom (296 K, diffraction)."], "notes_on_the_results": {"notes": ["DFT reaches this structure both by itself and after a learned potential has taken the relaxation's first steps. No distortion of lower symmetry was looked for, except any that an order of spins or orbitals brings, so the crystal may be unstable against one.", "Its volume ends 7% smaller than in the measured structure from which it began.", "The formation energy is relative to distorted bcc Eu (antiferromagnetic in r²SCAN+rVV10), fcc Au, graphite, O₂ molecules, N₂ molecules and H₂ molecules.", "The relaxed crystal is itself among the listed phases, and the Materials Project or the COD lists a sample in its space group.", "Its Eu has a moment of about 6 μB, which marks it as trivalent, or nearly so. The real trivalent ion has no moment in its ground state, since its orbital moment, which is left out here, cancels its spin. r²SCAN+rVV10 also puts its one empty majority-spin 4f level at or just above the Fermi level, which closes any real gap or makes it far too narrow.", "The magnetic order is undecided, since the lowest states are too close to rank with confidence.", "A distortion to a lower symmetry shifts atoms by up to 0.02 Å, which is averaged out in the structure that is given.", "Its Fermi level lies about 0.2 eV below a gap of about 1.7 eV, with 2 holes between them for every 50 atoms. A functional without exact exchange, or a high symmetry, can spread out a carrier that the real crystal traps. r²SCAN puts europium's filled 4f states too high, which often closes a gap, and then makes its magnetic order unreliable. In that functional the crystal's electrons nearly fill whole bands, so the real one may well be a semiconductor.", "r²SCAN+rVV10 can choose the wrong magnetic order in a metal."]}, "run_times": {"relaxation_and_ground_state": ["The learned potential PET-OMat, first guess at the structure, which DFT may not use (50 atoms): 13 s on 4 vCPUs (Intel Xeon).", "r²SCAN+rVV10 single point, 9 runs (spin-polarised): from 66 s (50 atoms, 50 k-points, light settings) to 26 min (100 atoms, 72 k-points) on 16 vCPUs (AMD EPYC), summing to 61 min.", "r²SCAN+rVV10 relaxation, 6 runs (spin-polarised): from 2.7 min (50 atoms, 72 k-points, 2 steps) to 1.7 h (100 atoms, 72 k-points, 4 steps) on 16 vCPUs (AMD EPYC), summing to 3.2 h.", "r²SCAN+rVV10 single point, 11 runs (spin-polarised): from 23 s (50 atoms, 50 k-points, light settings) to 2.1 min (100 atoms, 72 k-points) on 16 vCPUs (AMD EPYC), summing to 15 min.", "r²SCAN+rVV10 relaxation, 3 runs (spin-polarised): from 63 s (50 atoms, 160 k-points, 2 steps) to 2.2 min (50 atoms, 60 k-points, 10 steps) on 16 vCPUs (AMD EPYC), summing to 4.4 min.", "r²SCAN+rVV10 single point with band energies, 2 runs (50 atoms, 160 k-points, spin-polarised): 73 s (bands at 4 k-points) and 2.1 min (bands at 84 k-points) on 16 vCPUs (AMD EPYC).", "r²SCAN+rVV10 single point with density of states (50 atoms, 30 k-points, 240-point k-mesh for the density of states, spin-polarised): 65 s on 16 vCPUs (AMD EPYC).", "r²SCAN+rVV10+SOC single point with density of states (50 atoms, 30 k-points, 240-point k-mesh for the density of states): 2.8 min on 16 vCPUs (AMD EPYC).", "Together these used 75 vCPU-hours."]}}